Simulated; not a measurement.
{"formula": "MgWO4", "space_group": "C2/c", "property": "band gap under pressure", "method": {"name": "r²SCAN, from cells of slightly less and more volume with the shape and atoms relaxed, at 0 K", "program": "dft", "known_error": "In our tests of r²SCAN on nine mostly stiff crystals without moments, the gap's dE/d ln V was on average 1.0 eV from the measured one and its dE/dP 7 meV per GPa, though a soft crystal's error per GPa can be many times that."}, "notes": ["The slopes leave out spin–orbit coupling, which can change them.", "The remaining notes are on the crystal's structure and ground state.", "In a wide-gap oxide of Ti, V, Nb, Ta, Mo or W, the gap in r²SCAN is typically 0 to 15% below the measured edge of absorption, by our tests."], "caution": "Some of these results are doubtful; see the notes after them.", "structure": {"cell": {"a": 10.778, "b": 5.69, "c": 4.845, "beta": 113.28}, "sites": [["Mg", "4c", 0.25, 0.25, 0], ["W", "4e", 0, 0.1932, 0.25], ["O", "8f", 0.1037, 0.0997, 0.653], ["O", "8f", 0.1249, 0.3759, 0.2068]], "relaxed_in": "r²SCAN", "starting_structure": "a calculated one from the Open Quantum Materials Database"}, "values": {"gap_slope_with_pressure_meV_per_GPa": -16.6, "gap_slope_with_log_volume_eV": 1.26, "least_direct_gap_slope_with_log_volume_eV": 1.31, "hydrostatic_bulk_modulus_GPa": 75.9}, "measured": ["Measured on MgWO4 (wolframite, P2/c): bulk modulus 160 GPa (powder, high-pressure x-ray diffraction).", "Measured on MgWO4 (P2/c): bulk modulus 144 GPa (single crystal, high-pressure single-crystal diffraction of Macavei and Schulz).", "Measured on MgWO4 (wolframite, P2/c): pressure slope of the gap 13 meV/GPa (single crystal, direct gap, approximate slope, up to 10 GPa, optical absorption)."], "ground_state": {"method": "r²SCAN", "program": "dft", "energy_above_hull_meV_per_atom": 92, "band_gap_eV": 4.07, "band_gap_with_spin_orbit_eV": 4.05, "magnetic_order": "none"}, "notes_on_the_results": {"notes": ["With 2% less and more volume (steps of 0.02 in ln V), and the shape and atoms relaxed, the pressure changes by +1.67 and −1.37 GPa, which is a bulk modulus of 75.9 GPa. Each 1% of volume changes a by 0.12%, b by 0.78% and c by 0.08%, and the angles too.", "The r²SCAN gap changes by −26 meV when squeezed and by +24 meV when stretched, so dE/d ln V is 1.26 eV and dE/dP is −16.6 meV per GPa.", "The least direct gap changes by −27 meV when squeezed and by +26 meV when stretched, so its dE/d ln V is 1.31 eV and its dE/dP is −17.3 meV per GPa.", "In this method a strain lowers the structure's energy, so it is mechanically unstable, and these results are for it with its symmetry kept.", "The remaining notes are on the crystal's structure and ground state.", "The crystal lies 92 meV per atom above another structure of this formula, a measured one (COD 9013903) in space group P2/c."]}, "run_times": {"this_property": ["r²SCAN relaxation in a fixed cell, 9 runs (12 atoms, 300 k-points): from 7 s (1 step) to 18 s (4 steps) on 16 vCPUs, summing to 1.9 min.", "r²SCAN single point with band energies, 3 runs (12 atoms, 72 k-points): from 14 s (bands at 79 k-points) to 14 s (bands at 80 k-points) on 4 vCPUs (AMD EPYC), summing to 42 s.", "Together these used 32 vCPU-minutes."]}}